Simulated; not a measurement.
{"formula": "AgCuCdCl4", "space_group": "Imma", "property": "effective masses", "method": {"name": "r²SCAN without spin–orbit coupling or phonons, as the bare bands' conductivity masses, averaged over each edge's carriers at 300 K", "program": "The DFT code and BoltzTraP2 26.3.1"}, "notes": ["A carrier's mass is the harmonic mean over directions.", "The distance to the next band is the least at one k-point, among the states within 0.1 eV of the edge.", "Values are capped at 50 mₑ. A heavier mass is only rough, and the interpolation's noise can make it far too light.", "The remaining notes are on the crystal's structure and ground state.", "r²SCAN binds monovalent Cu in halides too weakly against divalent Cu and the metal, by 0.3 to 0.5 eV for each Cu atom in our tests against measurement. So it makes the real CuCl, CuBr and CuI unstable, and halides with less Cu too stable.", "r²SCAN puts Cu's and Ag's filled d levels too high, so such a compound's gap is typically 1 to 2 eV too narrow, and can close."], "caution": "Some of these results are doubtful; see the notes after them.", "structure": {"cell": {"a": 7.303, "b": 7.856, "c": 11.127}, "sites": [["Ag", "4e", 0, 0.25, 0.6657], ["Cu", "4c", 0.25, 0.25, 0.25], ["Cd", "4a", 0, 0, 0], ["Cl", "8h", 0, 0.0392, 0.2356], ["Cl", "8i", 0.2432, 0.25, 0.0019]], "relaxed_in": "r²SCAN", "starting_structure": "a calculated one from the Alexandria database"}, "values": {"electron_mass_mₑ": 0.34, "electron_masses_by_direction_mₑ": {"along b": 0.31, "along a": 0.35, "along c": 0.36}, "electron_density_of_states_mass_mₑ": 0.33, "effective_density_of_conduction_states_at_300_K_per_cm3": 4.8e+18, "conduction_bottom_at": "Γ", "distance_to_the_next_conduction_band_eV": 1.39, "hole_mass_mₑ": 4.3, "hole_masses_by_direction_mₑ": {"along a": 1.8, "along b": 7.1, "along c": "over 50"}, "hole_density_of_states_mass_mₑ": 8.7, "effective_density_of_valence_states_at_300_K_per_cm3": 6.5e+20, "valence_top_at": "Γ", "distance_to_the_next_valence_band_eV": 0.0}, "ground_state": {"method": "r²SCAN", "program": "dft", "energy_above_hull_meV_per_atom": 58, "magnetic_order": "none"}, "notes_on_the_results": {"notes": ["Holes, whose edge lies at Γ: 1.82 mₑ along a, 7.06 along b and 800 along c, with a harmonic mean of 4.33. Their density-of-states mass, with all bands and valleys, is 8.73 mₑ. At the edge's own wavevector, the next band lies 0.04 eV lower. Among the states within 0.1 eV of the edge, that vertical distance falls to zero.", "The gap of these bands, 0.72 eV, is well under HSE06's with spin–orbit coupling, 2.10, so their edges may be other states than the real ones, or have other shapes."], "on_the_method": {"known_error": "We have no test on bands as narrow as its holes', whose masses depend strongly on the functional, and whose real carriers often hop as small polarons."}}, "run_times": {"this_property": ["r²SCAN single point with band energies, 6 runs (14 atoms, 72 k-points): from 10 s (bands at 38 k-points) to 62 s (bands at 320 k-points) on 16 vCPUs, summing to 2.8 min.", "r²SCAN single point with band energies (14 atoms, 72 k-points, bands at 1 k-point): 17 s on 4 vCPUs (Intel Xeon).", "BoltzTraP2, band interpolation and Boltzmann transport (14 atoms, 5 bands, 543 irreducible k-points): 15 s on 4 vCPUs (AMD EPYC).", "Together these used 47 vCPU-minutes."]}}